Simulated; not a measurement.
{"formula": "LaY5Ag4", "space_group": "P4/mmm", "property": "relaxed structure and formation energy", "method": {"name": "r²SCAN", "program": "dft", "known_error": "On alloys and other crystals with few anions or none in our tests, it missed measured formation enthalpies by 0.05 eV per atom and volumes by 1.5% on average. Its competing phases and elements may have used any of our builds. Put on one zero, their energies agreed within 0.13 meV per atom in nine of ten, but about one magnetic run in fifty ended in another state."}, "notes": ["A learned potential took the relaxation's first steps, and DFT finished it. No distortion of lower symmetry was looked for, except any that an order of spins or orbitals brings, so the crystal may be unstable against one.", "The hull is built from a list of measured and predicted phases of these elements, in the same method. Most of those were relaxed by a learned potential and then loosely by DFT, which in a few left the potential's cell as it was.", "In our tests the cohesive energies of 22 transition metals missed by 0.4 eV per atom on average, and a compound carries its elements' errors in proportion.", "The states at the Fermi level are averaged over about 0.1 eV.", "A label such as Y1 counts that element's sites, in the structure's order.", "The formation energy is relative to double hcp La, hcp Y (ferromagnetic in r²SCAN, unlike the real metal; the moments lower that metal by about 40 meV per Y atom) and fcc Ag.", "Our list of phases has no other structure of this formula, so none was compared."], "structure": {"cell": {"a": 3.623, "c": 19.961}, "sites": [["La", "1a", 0, 0, 0], ["Y", "1d", 0.5, 0.5, 0.5], ["Y", "2h", 0.5, 0.5, 0.1373], ["Y", "2h", 0.5, 0.5, 0.3179], ["Ag", "2g", 0, 0, 0.2264], ["Ag", "2g", 0, 0, 0.41]], "relaxed_in": "r²SCAN", "before_relaxation": {"source": "a calculated one from the Alexandria database", "space_group": "P4/mmm", "cell": {"a": 3.618, "c": 20.092}, "sites": [["La", "1a", 0, 0, 0], ["Y", "1d", 0.5, 0.5, 0.5], ["Y", "2h", 0.5, 0.5, 0.1323], ["Y", "2h", 0.5, 0.5, 0.315], ["Ag", "2g", 0, 0, 0.2229], ["Ag", "2g", 0, 0, 0.408]]}}, "values": {"formation_energy_eV_per_atom": -0.242, "energy_above_hull_meV_per_atom": 19, "cohesive_energy_eV_per_atom": 3.84, "band_gap_eV": 0.0, "states_at_fermi_level_per_eV_per_atom": 0.8, "unenhanced_sommerfeld_coefficient_mJ_per_K2_per_mol_of_atoms": 1.88, "density_g_per_cm3": 6.43, "volume_Å3_per_atom": 26.2, "magnetic_order": "none", "dimensions_of_bonding": 3, "is_polar": false, "nearest_neighbours_Å": {"Y–Ag": 3.12, "La–La": 3.62}, "neighbours": {"La": "4 La at 3.62 Å and 8 Y at 3.75 Å [cuboctahedron]", "Y1": "8 Ag at 3.13 Å and 6 Y (4 at 3.62 and 2 at 3.63 Å)", "Y2": "4 Ag at 3.12 Å, 5 Y (1 at 3.61 and 4 at 3.62 Å) and 4 La at 3.75 Å", "Y3": "8 Ag at 3.15 Å and 6 Y (1 at 3.61, 4 at 3.62 and 1 at 3.63 Å)", "Ag1": "8 Y (4 at 3.12 and 4 at 3.15 Å) and 5 Ag (4 at 3.62 and 1 at 3.67 Å)", "Ag2": "8 Y (4 at 3.13 and 4 at 3.15 Å) and 6 Ag (1 at 3.59, 4 at 3.62 and 1 at 3.67 Å)"}, "lowest_mixture_of_other_formulas": [{"formula": "YAg", "space_group": "Pm-3m", "share_of_atoms": 0.6, "formation_energy_eV_per_atom": -0.323, "structure_is_from": "the Materials Project"}, {"formula": "Y2Ag", "space_group": "Pnma", "share_of_atoms": 0.3, "formation_energy_eV_per_atom": -0.221, "structure_is_by_analogy": true}, {"formula": "La", "share_of_atoms": 0.1}], "energy_above_that_mixture_meV_per_atom": 19}, "notes_on_the_results": {"notes": ["The relaxed crystal is itself among the listed phases, one from Alexandria.", "No lower state came from starting with parallel or opposed spins."]}, "run_times": {"relaxation_and_ground_state": ["The learned potential PET-MAD, first guess at the structure, which DFT may not use (10 atoms): 15 s on 4 vCPUs (AMD EPYC).", "r²SCAN single point, 8 runs (10 atoms): from 10 s (128 k-points, light settings) to 24 s (392 k-points) on 4 vCPUs (AMD EPYC), summing to 2.3 min.", "r²SCAN single point, 4 runs (20 atoms, spin-polarised, light settings): from 12 s to 21 s (both of those: 64 k-points) on 16 vCPUs (AMD EPYC), summing to 67 s.", "r²SCAN relaxation (10 atoms, 144 k-points, 4 steps): 9 s on 16 vCPUs (AMD EPYC).", "r²SCAN single point with band energies (10 atoms, 162 k-points, bands at 100 k-points): 9 s on 16 vCPUs (AMD EPYC).", "Together these used 33 vCPU-minutes."]}}